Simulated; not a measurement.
{"formula": "Ca2Au7In", "space_group": "P-4m2", "property": "Mössbauer parameters", "of": {"nucleus": "197Au"}, "method": {"name": "r²SCAN", "program": "dft", "known_error": "Those of linear gold(I) were 11 to 38% too small, and those of square-planar gold(III) up to 1.9 mm/s off, most of all where the measured one is near zero."}, "notes": ["Spin–orbit coupling is left out, which can move the gradients at and beside Au and In. In our tests it moved some heavy elements' by next to nothing, and Bi's in Bi₂Se₃ by over half.", "The line was fitted to shifts from −1.47 to +2.45 mm/s, so one outside that range may be further off."], "caution": "Some of these results are doubtful; see the notes after them.", "values": {"sites": {"Au1": {"isomer_shift_mm_per_s": null, "quadrupole_splitting_mm_per_s": 1.26, "Vzz_1e21_V_per_m2": 11.9, "asymmetry": 0, "Vzz_axis": "along c"}, "Au2": {"isomer_shift_mm_per_s": null, "quadrupole_splitting_mm_per_s": 1.29, "Vzz_1e21_V_per_m2": 12.1, "asymmetry": 0, "Vzz_axis": "along c"}, "Au3": {"isomer_shift_mm_per_s": null, "quadrupole_splitting_mm_per_s": -0.53, "Vzz_1e21_V_per_m2": -5.03, "asymmetry": 0, "Vzz_axis": "along c"}, "Au4": {"isomer_shift_mm_per_s": null, "quadrupole_splitting_mm_per_s": -3.1, "Vzz_1e21_V_per_m2": -29.2, "asymmetry": 0.09, "Vzz_axis": "along c (towards a neighbouring Au)"}, "Au5": {"isomer_shift_mm_per_s": null, "quadrupole_splitting_mm_per_s": -3.33, "Vzz_1e21_V_per_m2": -31.4, "asymmetry": 0.03, "Vzz_axis": "along c (towards a neighbouring Au)"}}}, "structure": {"cell": {"a": 4.025, "c": 13.376}, "sites": [["Ca", "2g", 0, 0.5, 0.241], ["Au", "1a", 0, 0, 0], ["Au", "1b", 0.5, 0.5, 0], ["Au", "1c", 0.5, 0.5, 0.5], ["Au", "2g", 0, 0.5, 0.6521], ["Au", "2g", 0, 0.5, 0.8514], ["In", "1d", 0, 0, 0.5]], "relaxed_in": "r²SCAN", "starting_structure": "a calculated one from the Alexandria database"}, "ground_state": {"method": "r²SCAN", "program": "dft", "energy_above_hull_meV_per_atom": 52, "magnetic_order": "none"}, "notes_on_the_results": {"notes": ["The parameters are for atoms at rest. Velocities are for the γ ray of 77.3 keV. The splitting has the sign of eQVzz, for the ground level's tabulated quadrupole moment Q of +547 mb (Stone, IAEA, INDC(NDS)-0833, 2021). A site's number counts its element's sites in the structure's order.", "At Au1 the isomer shift comes out as +1.04 mm/s.", "At Au2 the isomer shift comes out as +1.01 mm/s.", "At Au3 the isomer shift comes out as +2.61 mm/s.", "At Au3, a coarser mesh of k-points changes the quadrupole splitting by 0.03 mm/s.", "At Au4 the isomer shift comes out as +3.68 mm/s.", "At Au5 the isomer shift comes out as +4.09 mm/s.", "By Löwdin's projections in the DFT code, Au2's d orbitals hold 9.76 electrons, and dxy + dx²−y² − (dxz + dyz)/2 − dz² is −0.01, with z along the axis of Vzz; Au4's d orbitals hold 9.71 electrons, and dxy + dx²−y² − (dxz + dyz)/2 − dz² is +0.04, with z along the axis of Vzz; Au5's d orbitals hold 9.73 electrons, and dxy + dx²−y² − (dxz + dyz)/2 − dz² is +0.04, with z along the axis of Vzz. These counts move charge from anions to cations, so they compare only between sites with like neighbours, and to about 0.03 electron. A positive imbalance makes Vzz more positive, but uneven p orbitals, which aren't counted, often outweigh it.", "The isomer shift is against a source in Pt, from the density at the nucleus by a straight line that is fitted to the measured shifts of 12 sites. It misses those by nearly a fifth of their range, so the shift isn't given as a value."]}, "run_times": {"this_property": ["r²SCAN single point with electric field gradients (10 atoms, 1,800 k-points): 98 s on 4 vCPUs (Intel Xeon).", "r²SCAN single point with electric field gradients on a coarser k-mesh as a check (10 atoms, 864 k-points): 62 s on 4 vCPUs (Intel Xeon).", "r²SCAN single point (10 atoms, 392 k-points): 73 s on 4 vCPUs (Intel Xeon).", "Together these used 16 vCPU-minutes."]}}